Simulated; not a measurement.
{"formula": "CuBSe2", "space_group": "I-42d", "property": "Pockels effect", "method": {"name": "r²SCAN perturbation theory for χ⁽²⁾, the Raman tensors, the Born charges and the vibrations at Γ, in a clamped cell at 0 K and at low optical frequency", "program": "The DFT code, with our own scripts for combining those by Veithen, Gonze and Ghosez's formula", "known_error": "The error of these figures isn't known, since our tests against measurement counted no such run."}, "notes": ["The remaining notes are on the crystal's structure and ground state.", "r²SCAN puts Cu's and Ag's filled d levels too high, so such a compound's gap is typically 0.6 to 1.1 eV too narrow, and can close."], "caution": "Some of these results are doubtful; see the notes after them.", "structure": {"cell": {"a": 5.287, "c": 9.67}, "sites": [["Cu", "4a", 0, 0, 0], ["B", "4b", 0, 0, 0.5], ["Se", "8d", 0.2964, 0.25, 0.125]], "relaxed_in": "r²SCAN", "starting_structure": "a calculated one from the Materials Project"}, "values": {"largest_r_pm_per_V": null, "largest_n3r_pm_per_V": null, "largest_n3r_over_the_permittivity_along_the_field_pm_per_V": null}, "ground_state": {"method": "r²SCAN", "program": "dft", "energy_above_hull_meV_per_atom": 42, "magnetic_order": "none"}, "notes_on_the_results": {"notes": ["This run failed a check, so its figures are only in these notes, as calculated, and aren't given as values. The program's own bound on the numerical error of its third-order response, in r²SCAN, stayed over a quarter of the largest entry on the meshes that were tried.", "The electrons' response keeps r²SCAN's own gap, which is about 1.7 eV on its k-mesh, though a mesh can miss the band edges. The cell is clamped, as above its acoustic resonances, so the part that a piezoelectric strain adds is left out.", "r in pm/V, with its electrons' and its ions' parts in brackets, and x, y and z along a, b and c: r₄₁ = −0.84 (−0.82, −0.02), r₆₃ = −0.37 (−0.80, +0.43), and symmetry gives the rest.", "The largest coefficient for any polarisation of the light and direction of the field is 0.86 pm/V, for light polarised at θ = 46° from z and φ = 45° from x, and a field at θ = 77° from z and φ = 45° from x. The clamped permittivity along that field is 9.91.", "Of that coefficient, taken as positive, the electrons give +0.89 pm/V and the ions −0.03. The ions' largest parts come from the vibrations at 579 cm⁻¹ (−0.13 pm/V, with its kinetic energy 94% on B), 510 cm⁻¹ (+0.09 pm/V, with 95% on B) and 214 cm⁻¹ (+0.07 pm/V, with 77% on Se and 20% on Cu).", "The electrons' refractive index n at low frequency is 2.986 for light polarised across c and 2.957 along it. A field E changes the refractive index n by −n³rE/2.", "The product n³r reaches 22.7 pm/V, for about the same light and field as r.", "The ratio of n³r to the clamped permittivity along the field reaches 2.29 pm/V, for about the same light and field as r.", "The k-points, the basis and the real-space grids leave an error of up to about 42% of the largest entry of χ⁽²⁾ or of the Raman tensors. That is the program's own bound, whose part from the k-points was 2 to 25 times the true error in our tests. Where copper's 3d shell is filled, it lies too high in r²SCAN, which tends to make the gap far too narrow, so the electrons' response may be several times too large."]}, "run_times": {"this_property": ["r²SCAN DFPT Raman tensors and χ⁽²⁾ with their ground state, 2 runs (8 atoms, 6×6×6 k-mesh for the field's response in a reduced basis): 3.8 min (6×6×6 k-mesh) and 10 min (5×5×5 k-mesh) on 16 vCPUs (AMD EPYC).", "r²SCAN DFPT Γ-point phonons, permittivity and Born charges with their ground state (8 atoms, 5×5×5 k-mesh, 6×6×6 k-mesh for the field's response in a reduced basis): 3.0 min on 16 vCPUs (Intel Xeon).", "Together these used 4.5 vCPU-hours."]}}